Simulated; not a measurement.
{"formula": "CrNiRh4Ga2", "space_group": "P4/mmm", "property": "magnetic ground state among collinear orders", "method": {"name": "r²SCAN", "program": "dft", "known_error": "On metals of V to Ni other than oxides and halides in our tests, it told rightly whether a magnet has a net moment or is an antiferromagnet in 82 of 96, made strong magnets' net moments 14% too large on average, and gave moments to 13 of 22 that have no magnetic order. Its competing phases and elements may have used any of our builds. Put on one zero, their energies agreed within 0.13 meV per atom in nine of ten, but about one magnetic run in fifty ended in another state."}, "notes": ["The moments are spins alone, and a site's is that within a sphere whose radius is about 0.4 of its atom's shortest bond.", "The polarisation is averaged over about 0.1 eV.", "Moments that are too large can reverse the polarisation's sign, as they do in iron.", "r²SCAN puts the magnetic metals Cr, Fe and Co too low in energy beside many of their compounds, so one that has been made can seem unstable, most of all where that element is among its competing phases.", "In our tests r²SCAN made most magnetic metals' net moments too large, a few by over half. A weak moment can be several times too large, and even a large one may not be real."], "caution": "Some of these results are doubtful; see the notes after them.", "structure": {"cell": {"a": 4.216, "c": 5.974}, "sites": [["Cr", "1a", 0, 0, 0], ["Ni", "1d", 0.5, 0.5, 0.5], ["Rh", "4i", 0, 0.5, 0.2513], ["Ga", "1b", 0, 0, 0.5], ["Ga", "1c", 0.5, 0.5, 0]], "relaxed_in": "r²SCAN", "starting_structure": "a calculated one from the Open Quantum Materials Database"}, "values": {"magnetic_order": "ferromagnetic", "kind_of_order_is_decided_in_this_method": false, "net_moment_μB_per_formula_unit": 4.71, "magnetisation_T": 0.52, "site_moments_μB": {"Cr": 2.65, "Ni": 1.1, "Rh": 0.26}, "spin_polarisation_at_fermi_level_percent": 52, "list_of_orders": [{"order": "spins opposed in 1/4 of the Cr–Ni pairs at 4.21 Å, 1/4 of the Cr–Cr pairs at 4.23 Å and half at 5.94 Å", "energy_meV_per_magnetic_atom": -1.9}, {"order": "parallel spins", "energy_meV_per_magnetic_atom": 0}, {"order": "spins opposed in half of the Cr–Ni pairs at 4.21 Å, half of the Cr–Cr pairs at 4.23 Å and all at 5.94 Å", "energy_meV_per_magnetic_atom": 11.8}]}, "ground_state": {"method": "r²SCAN", "program": "dft", "energy_above_hull_meV_per_atom": 2}, "notes_on_the_results": {"notes": ["Opposed spins lay about as low or lower in the rougher runs, and that order may not have been relaxed in the structure by which parallel spins then gained, so the kind of order isn't decided.", "By their coarse meshes of k-points, the list's energies can be several meV off.", "This is the lowest state found from 11 collinear starts. The list's distances and energies, per Cr or Ni atom, are from rougher runs with fewer k-points, on the structure to which parallel spins first relaxed. With the two compared states relaxed and with the full k-points, the best other state of short period (spins opposed in half of the Cr–Ni pairs at 4.21 Å, half of Cr–Cr at 4.23 Å and all at 5.94 Å) lies 24 meV per Cr or Ni atom higher. An order that turns over less often, as with two layers up and two down, or unevenly, as with one spin in four, lies closer to parallel spins, at +11.8 meV per Cr or Ni atom with the full k-points, but isn't counted as the best other state. At least one more order whose period is longer than the shortest in its direction lies closer too, and isn't counted either. The list leaves out further states, from +15.6 up.", "Parallel spins gain 17.8 meV per Cr or Ni atom by a distortion that changes the crystal's symmetry, to which an opposed order led.", "Another order, which lay 11.8 meV per Cr or Ni atom above parallel spins in the rougher runs, has no final run on this state's structure. So their lead may be smaller."]}}